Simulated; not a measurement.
{"formula": "Cs2Ca2P6O18·2H2O", "space_group": "P2_1/c", "property": "refractive index and optical absorption", "method": {"name": "r²SCAN by independent particles, moved to HSE06's gap, without excitons, local fields, phonons or spin–orbit coupling", "program": "dft", "known_error": "In our tests on 54 crystals with direct gaps over 1.2 eV, it missed the refractive index measured below the gap by 3% on average, while Abbe numbers were about a quarter too high, and absorption near the edge was often only half the measured."}, "notes": ["The onsets share the error of HSE06's gap. In our tests on 19 crystals other than halides to which it gave over 6 eV, HSE06 missed the measured gap, mostly an edge of absorption, by 0.65 eV on average, and was usually too narrow.", "The remaining notes are on the crystal's structure and ground state.", "The gap in r²SCAN is typically 20 to 30% too narrow, by our tests."], "values": {"refractive_index_at_long_wavelengths": 1.54, "electronic_permittivity": 2.36, "refractive_index_at_589_nm": 1.55, "refractive_index_at_589_nm_by_polarisation": {"at 38° from c": 1.53, "at 12° from a": 1.55, "along b": 1.56}, "birefringence_at_long_wavelengths": 0.024, "birefringence_at_589_nm": 0.024, "abbe_number": 80, "onset_of_direct_absorption_at_1_per_μm_eV": 8.13, "onset_above_band_gap_eV": 0.9, "onset_of_direct_absorption_at_10_per_μm_eV": 9.1, "direct_absorption_at_589_nm_per_μm": 0, "efficiency_of_an_ideal_solar_cell_0.5_μm_thick_by_direct_absorption_percent": 0.0}, "structure": {"cell": {"a": 9.067, "b": 12.355, "c": 9.869, "beta": 116.74}, "sites": [["Cs", "4e", 0.0636, 0.202, 0.045], ["Ca", "4e", 0.4119, 0.604, 0.7252], ["H", "4e", 0.3187, 0.1612, 0.4695], ["H", "4e", 0.4279, 0.2359, 0.0003], ["P", "4e", 0.1007, 0.5212, 0.8417], ["P", "4e", 0.2622, 0.0147, 0.8573], ["P", "4e", 0.3184, 0.6144, 0.1372], ["O", "4e", 0.089, 0.0616, 0.732], ["O", "4e", 0.1138, 0.0987, 0.3449], ["O", "4e", 0.1482, 0.5663, 0.009], ["O", "4e", 0.1853, 0.5864, 0.7703], ["O", "4e", 0.244, 0.5153, 0.4951], ["O", "4e", 0.2858, 0.5955, 0.2832], ["O", "4e", 0.318, 0.7331, 0.1152], ["O", "4e", 0.3873, 0.0971, 0.8673], ["O", "4e", 0.4022, 0.2046, 0.5505], ["O", "4e", 0.46, 0.5486, 0.1478]], "relaxed_in": "r²SCAN", "starting_structure": "a calculated one from the Materials Project"}, "ground_state": {"method": "r²SCAN", "program": "dft", "energy_above_hull_meV_per_atom": 19, "magnetic_order": "none"}, "notes_on_the_results": {"notes": ["Every transition is moved up by 1.13 eV, which makes the least direct gap 7.28 eV, as in HSE06. The band gap in HSE06 is 7.23 eV, and without phonons nothing is absorbed between the two.", "The transition across r²SCAN's least direct gap, at Γ, is weak: its Kane energy 2|p|²/m is 0.10 eV, as a mean over polarisations. That is summed over the 2 transitions within about 0.03 eV of the lowest. The first transition at that point whose mean Kane energy is 1 eV or more lies 1.10 eV higher.", "Direct absorption that is under 1 per μm, but can still matter in a thick piece, begins at the least direct gap of 7.28 eV.", "Some polarisation reaches 1 per μm at 8.08 eV, and at 8.17 eV all of them do, a spread of 0.09 eV. The first polarisation lies perpendicular to the ab plane and the last at 31° from c, 58° apart.", "Up to 14 eV, the mean ε₂, smoothed by 0.1 eV, has a peak of 2.8 at 11.6 eV."]}, "run_times": {"this_property": ["HSE06 single point with band energies (68 atoms, 6 k-points, bands at 6 k-points): 46 s on 32 vCPUs (AMD EPYC).", "r²SCAN single point with independent-particle optics (68 atoms, 3×3×3 k-mesh, 434 bands, k·p interpolation between the k-points): 74 s on 16 vCPUs (AMD EPYC).", "r²SCAN single point with independent-particle optics (68 atoms, 3×3×3 k-mesh, 1 k-point for the optics, 161 empty bands): 61 s on 16 vCPUs (AMD EPYC).", "Together these used 61 vCPU-minutes."]}}